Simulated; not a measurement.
{"formula": "CuVO2(C10H8N2)(PO4)", "space_group": "P-1", "property": "a calculation that gave no result", "of": {"calculation": "magnetocrystalline anisotropy", "settings": {"functional": "r2SCAN", "self-consistent": false}}, "method": {"name": "magnetocrystalline anisotropy, for the crystal as relaxed in r²SCAN+rVV10", "program": "dft"}, "notes": ["The remaining notes are on the crystal's structure and ground state.", "r²SCAN binds monovalent Cu in oxides too weakly against divalent Cu and the metal, by about 0.1 eV for each Cu atom in our test against measurement. So it makes Cu₂O unstable against CuO and Cu, though the real one is stable.", "Without a U, the gap in r²SCAN+rVV10 of a compound with moments on an open d shell can be several times too narrow.", "r²SCAN+rVV10 can choose the wrong magnetic order, or give one to a crystal that really has none."], "structure": {"cell": {"a": 5.485, "b": 10.099, "c": 11.574, "alpha": 73.31, "beta": 80.01, "gamma": 87.45}, "sites": [["N", "2i", 0.0774, 0.2638, 0.157], ["N", "2i", 0.4039, 0.188, 0.2991], ["H", "2i", 0.0837, 0.4931, 0.6975], ["H", "2i", 0.0803, 0.7759, 0.978], ["H", "2i", 0.1533, 0.4278, 0.4338], ["H", "2i", 0.2565, 0.8575, 0.4783], ["H", "2i", 0.3094, 0.9439, 0.6563], ["H", "2i", 0.3828, 0.4376, 0.842], ["H", "2i", 0.386, 0.5869, 0.9848], ["H", "2i", 0.468, 0.3309, 0.5662], ["Cu", "2i", 0.3315, 0.1187, 0.1656], ["V", "2i", 0.1357, 0.8001, 0.247], ["C", "2i", 0.076, 0.3379, 0.2374], ["C", "2i", 0.0868, 0.7095, 0.9192], ["C", "2i", 0.0883, 0.5534, 0.7609], ["C", "2i", 0.2556, 0.523, 0.8422], ["C", "2i", 0.2567, 0.6035, 0.9212], ["C", "2i", 0.2551, 0.2913, 0.3211], ["C", "2i", 0.2733, 0.3452, 0.417], ["C", "2i", 0.3962, 0.8137, 0.534], ["C", "2i", 0.4249, 0.863, 0.6314], ["C", "2i", 0.4492, 0.2909, 0.4907], ["P", "2i", 0.3273, 0.109, 0.8907], ["O", "2i", 0.1263, 0.2069, 0.8299], ["O", "2i", 0.1225, 0.9361, 0.2967], ["O", "2i", 0.1222, 0.6635, 0.3623], ["O", "2i", 0.2459, 0.0696, 0.0279], ["O", "2i", 0.3661, 0.9878, 0.8372], ["O", "2i", 0.4355, 0.7962, 0.1466]], "relaxed_in": "r²SCAN+rVV10", "starting_structure": "a measured one from the Crystallography Open Database"}, "ground_state": {"method": "r²SCAN+rVV10", "program": "dft", "energy_above_hull_meV_per_atom": 204, "magnetic_order": "antiferromagnetic"}, "notes_on_the_results": {"notes": ["The anisotropy is not settled, since second variation couldn't be solved, and self-consistent runs alone aren't made for an order of so low a symmetry. The finest k-mesh has 20 points, with a smearing of 0.05 eV."]}, "run_times": {"this_calculation": ["r²SCAN single point with force-theorem magnetic anisotropy, stopped by an error (58 atoms, 20 k-points, spin-polarised): 3.7 min on 16 vCPUs (AMD EPYC).", "r²SCAN single point (58 atoms, 20 k-points, spin-polarised): 88 s on 16 vCPUs (AMD EPYC).", "pymatgen, Ewald sums of magnetic dipoles: 2 s on 4 vCPUs (AMD EPYC).", "Together these used 83 vCPU-minutes."]}}